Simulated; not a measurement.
{"what": "The passage of one Al atom through monolayer 1H-WS₂ with one W vacancy.", "series": ["Metals through monolayer 1H-WS₂ with one W vacancy (the metal changes)", "Al through openings in monolayer 1H-WS₂ (the opening changes)", "Al through sheets with one metal vacancy (the sheet changes)"], "method": "Plane-wave PAW DFT in our DFT code, with a smooth cutoff about 330 eV, Gaussian smearing of 0.01 eV, a dipole correction and a search for lower electronic states at each minimum and top. Structures, and every value that names no other method, are from r²SCAN+rVV10 on Γ alone, at its own lattice constant. The values of HSE06+rVV10, rev-vdW-DF2, RPBE are single points at those structures, and not their own minima or saddles. HSE06's rVV10 has our DFT code's own fitted damping. RPBE has no dispersion. Each value under energies includes the change that r²SCAN+rVV10 gave on a Γ-centred 3×3 k-mesh. The periodic cell is neutral, with one guest, and the sheet free-standing, with no substrate, metal film or field. Energies are static, with no zero-point or thermal terms, and with collinear spin and no spin–orbit coupling.", "search": "The learned potential PET-MAD-S 1.6 proposed the structures: it dropped the atom on up to ten spots of each face (or of one, where they're alike) and put it at 16 random places in the sheet, all within 2.4 Å of the defect's middle. The minima and tops given here were then relaxed in r²SCAN+rVV10, with every atom free and the cell fixed, the tops by a climbing elastic band. The atom was also dropped into the widest channel in r²SCAN+rVV10 itself. The path is the lowest over all those hops, which may be joined through copies by symmetry. Hops that looked far lower than the highest weren't climbed. No path was tried on which the atom stays behind in place of one of the sheet's, so a lower route may exist.", "lab_check": "The barriers are unchecked, as we found no measured one for a metal's passage through a known opening. Against related measurements, mostly on supported sheets or bulk crystals, r²SCAN+rVV10 missed two of our marks. Taking a top under the free atom's energy plus 0.3 eV as passable, it gave 4 of 5 reported outcomes (3 of them inferred with DFT's help), but not the only one that was blocked, Au at bilayer silica. For K on graphene it gave a binding 46% (0.46 eV) stronger, and a height just over 7% lower, than those on graphite, against marks of 25% and 7%. It met our marks on 6 bond lengths in graphene's holes (1.2% off on average; 4 are EXAFS fits of N-doped carbon powders) and on adatoms' sites and magnetism (5 of 6 right, but not Co's site).", "known_errors": "The search can miss a lower path or minimum. A second one, with other random starts and twice the effort, moved 5 of 58 random cases' barriers by over 0.1 eV: one down by 0.4 eV (53%), and four up by 8 to 14%. Another learned potential led DFT to a barrier over 0.1 eV lower in 2 of 27 (by 4 to 5%), and to such a deeper minimum in 1 of 28 (by 7% of its binding). Cells about twice as large moved 10 barriers by 0.05 eV on average (1.5% of their mean, but 45% of the smallest), and their binding energies by up to 7%, though the cases that depend most on the k-mesh weren't among them. In 4 cases VASP, on the same structures, differed by up to 0.02 eV in the barrier (at most 8%) and up to 0.13 eV in the binding energy (29% of that one).", "definitions": "A minimum counts if the guest has pulled none of the sheet's atoms from its place and lies within 3.2 Å of the defect's axis, or else only where no other was found. A landing is the lowest such one that an atom dropped from that side relaxed into, which can lie within the sheet, or at which the proposed paths stopped at over 2.1 Å from the middle on that side, if the way from there has the same top. A barrier is the path's top over that landing, so it leaves out the energy to get away again afterwards. The binding energy is the free atom's and the empty sheet's, less that of the deepest minimum that counts, which needn't lie on the path. A height is over the sheet's middle plane, as that lies about the atom. The solid metal is fcc Al.", "empty_sheet": {"cell": "W26S54", "unstrained_lattice_constant_A": 3.17, "faces_are_alike": true, "widest_straight_channel_radius_to_the_nuclei_A": 1.91, "cell_moment_muB": {"r²SCAN+rVV10": 0.0, "HSE06+rVV10": 0.0, "rev-vdW-DF2": 0.0, "RPBE": 0.0}, "highest_filled_and_lowest_empty_level_from_the_upper_vacuum_eV": {"r²SCAN+rVV10": [-5.85, -5.22], "HSE06+rVV10": [-6.18, -5.13]}, "about": "This is the lowest form that was found from starts near the plain cut. One whose atoms have hopped to other sites could be lower.", "largest_move_as_the_opening_relaxed_A": 0.09}, "free_atom_moment_muB": {"r²SCAN+rVV10": 1.0, "HSE06+rVV10": 1.0, "rev-vdW-DF2": 1.0, "RPBE": 1.0}, "outcome": "From above the atom relaxes as far as it does from below, so no barrier was found on the way in. What holds it back is the depth of its minimum. In r²SCAN+rVV10 the opening holds the atom 6.5 eV more tightly than the perfect sheet does, so getting away costs more than passing.", "energies": {"barrier_from_above_eV": {"r²SCAN+rVV10": 0.0}, "binding_energy_eV": {"r²SCAN+rVV10": 7.55, "HSE06+rVV10": 8.09, "rev-vdW-DF2": 6.77, "RPBE": 6.37}, "deepest_minimum_over_the_solid_metal_eV": {"r²SCAN+rVV10": -3.82}, "deepest_minimum_over_an_adatom_on_the_perfect_sheet_eV": {"r²SCAN+rVV10": -6.47, "HSE06+rVV10": -6.94, "rev-vdW-DF2": -5.73, "RPBE": -5.86}}, "agreement": {"binding_energy": "The 4 functionals span 1.72 eV (23% of r²SCAN+rVV10's value), and agree on the sign."}, "landing_from_above": {"height_A": 0.01, "nearest_neighbours_A": {"S": [2.41, 2.41, 2.41, 2.41, 2.41, 2.41]}, "guest_hirshfeld_moment_muB": 0.09, "guest_bader_charge_e": 2.39, "largest_move_of_a_sheet_atom_A": 0.07, "cell_moment_muB": {"r²SCAN+rVV10": 3.0, "HSE06+rVV10": 3.0, "rev-vdW-DF2": 3.0, "RPBE": 3.0}, "about_the_moments": "On the finer k-mesh r²SCAN+rVV10 gives the cell 1.0 μB, so these moments, and the splitting of any levels, come partly from the coarser one.", "highest_filled_and_lowest_empty_level_from_the_upper_vacuum_eV": {"r²SCAN+rVV10": [-5.75, -5.2], "HSE06+rVV10": [-6.01, -5.07]}}, "structures": {"about": "Cartesian positions in Å, from r²SCAN+rVV10, of the guest and of 24 of the sheet's atoms about its way.", "cell": [[14.265, 8.236, 0.0], [-14.265, 8.236, 0.0], [0.0, 0.0, 17.0]], "empty": ["W 3.18 -0.07 0.00", "S 4.80 -0.94 -1.56", "S -3.12 1.80 1.54", "S -3.12 1.80 -1.54", "S 1.66 -0.96 1.56", "S 1.66 -0.96 -1.56", "W -1.53 2.79 0.00", "S 0.00 1.92 1.56", "S 0.00 1.91 -1.56", "S -1.59 4.62 1.56", "S -1.59 4.62 -1.56", "W 1.53 2.79 0.00", "S 3.12 1.80 1.54", "S 3.12 1.80 -1.54", "S 1.59 4.62 -1.56", "W -1.65 -2.72 0.00", "S 0.00 -3.61 1.54", "S 0.00 -3.61 -1.54", "W 1.65 -2.72 0.00", "S -3.21 -3.69 1.56", "S -4.80 -0.94 1.56", "W -3.18 -0.07 0.00", "S -1.66 -0.96 1.56", "S -1.66 -0.96 -1.56"], "landing_from_above": ["Al 0.00 0.00 0.01", "W 3.24 -0.02 0.00", "S 4.79 -0.93 -1.58", "S -3.16 1.83 1.55", "S -3.16 1.83 -1.55", "S 1.61 -0.93 1.54", "S 1.61 -0.93 -1.53", "W -1.60 2.82 0.00", "S 0.00 1.86 1.53", "S 0.00 1.86 -1.53", "S -1.59 4.61 1.58", "S -1.59 4.61 -1.58", "W 1.60 2.82 0.00", "S 3.16 1.83 1.55", "S 3.16 1.83 -1.55", "S 1.59 4.61 -1.58", "W -1.64 -2.79 0.00", "S 0.00 -3.65 1.55", "S 0.00 -3.65 -1.55", "W 1.64 -2.79 0.00", "S -3.20 -3.68 1.58", "S -4.79 -0.93 1.58", "W -3.24 -0.02 0.00", "S -1.61 -0.93 1.54", "S -1.61 -0.93 -1.53"]}, "run_times": ["relaxation with r²SCAN+rVV10 in our DFT code (3 atoms): 5 s on 8 vCPUs (AMD EPYC).", "starting structures, relaxed by the learned potential PET-MAD-S 1.6 (80 atoms): 46 s on 4 vCPUs (AMD EPYC).", "r²SCAN+rVV10 relaxations in our DFT code, with searches for lower electronic states, 25 runs (80 to 81 atoms): 65 to 451 s each on 16 vCPUs (AMD EPYC).", "a search for resting places and paths, by the learned potential PET-MAD-S 1.6 (81 atoms): 202 s on 8 vCPUs (AMD EPYC).", "single points in our DFT code, with searches for lower electronic states, by r²SCAN+rVV10, rev-vdW-DF2, RPBE, 3 runs (1 to 81 atoms): 78 to 693 s each on 16 vCPUs (AMD EPYC).", "HSE06+rVV10 single point in our DFT code, started from r²SCAN+rVV10's, with searches for lower electronic states, 3 runs (1 to 81 atoms): 27 to 31 s each on one H200.", "r²SCAN+rVV10 relaxation of the solid metal in our DFT code (1 atoms): 9 s on 8 vCPUs (AMD EPYC)."]}